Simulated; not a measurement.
{"formula": "C15H21BrO2", "space_group": "P2_1", "property": "band gap", "method": {"name": "HSE06, without phonons or spin–orbit coupling, but for the values that name the coupling", "program": "dft", "known_error": "In our tests on crystals of molecules or rare-gas atoms, HSE06's gap was 2 to 4.6 eV narrower than our G₀W₀'s and 3.8 narrower than one measured band gap, though 0.3 above one edge of absorption."}, "notes": ["Coordinates of k are in the reciprocal axes of the conventional cell."], "structure": {"cell": {"a": 5.398, "b": 9.107, "c": 13.298, "beta": 96.38}, "sites": [["C", "2a", 0.0089, 0, 0.205], ["C", "2a", 0.075, 0.9493, 0.5696], ["C", "2a", 0.0977, 0.5257, 0.8931], ["C", "2a", 0.1153, 0.4107, 0.7323], ["C", "2a", 0.121, 0.0648, 0.6534], ["C", "2a", 0.1402, 0.7887, 0.5942], ["C", "2a", 0.323, 0.4623, 0.9302], ["C", "2a", 0.3411, 0.3443, 0.7675], ["C", "2a", 0.3767, 0.8555, 0.8061], ["C", "2a", 0.3959, 0.0868, 0.6957], ["C", "2a", 0.4181, 0.7589, 0.6241], ["C", "2a", 0.4424, 0.3709, 0.8671], ["C", "2a", 0.4597, 0.0146, 0.7992], ["C", "2a", 0.4786, 0.2486, 0.7], ["C", "2a", 0.4953, 0.7485, 0.7376], ["H", "2a", 0.0101, 0.0397, 0.7155], ["H", "2a", 0.0369, 0.3964, 0.6543], ["H", "2a", 0.0476, 0.1684, 0.6212], ["H", "2a", 0.029, 0.7453, 0.6515], ["H", "2a", 0.0848, 0.725, 0.5257], ["H", "2a", 0.122, 0.4543, 0.4606], ["H", "2a", 0.1843, 0.0496, 0.2336], ["H", "2a", 0.1779, 0.9831, 0.5067], ["H", "2a", 0.1733, 0.8481, 0.7929], ["H", "2a", 0.3017, 0.2599, 0.2485], ["H", "2a", 0.3232, 0.7495, 0.2699], ["H", "2a", 0.3384, 0.5218, 0.1788], ["H", "2a", 0.3706, 0.0787, 0.855], ["H", "2a", 0.4061, 0.4855, 1.0062], ["H", "2a", 0.3796, 0.8224, 0.1045], ["H", "2a", 0.424, 0.8177, 0.8841], ["H", "2a", 0.4496, 0.637, 0.76], ["H", "2a", 0.4682, 0.4082, 0.5987], ["H", "2a", 0.4802, 0.1491, 0.4881], ["H", "2a", 0.4749, 0.3447, 0.4091], ["H", "2a", 0.5143, 0.0379, 0.6428], ["O", "2a", 0.4527, 0.3014, 0.5981], ["O", "2a", 0.4948, 0.6224, 0.5807], ["Br", "2a", 0.0619, 0.1558, 0.0222]], "relaxed_in": "r²SCAN+rVV10", "starting_structure": "a measured one from the Crystallography Open Database"}, "values": {"band_gap_eV": 5.02, "gap_type": "indirect, but nearly direct", "valence_top_at": "zone-boundary point k = (0.5, 0, −0.5)", "conduction_bottom_at": "zone-boundary point k = (0.5, 0.5, 0)", "least_direct_gap_eV": 5.05, "least_direct_gap_at": "zone-boundary point k = (0.5, 0, −0.5)", "band_gap_with_spin_orbit_eV": 5.01}, "ground_state": {"method": "r²SCAN+rVV10", "program": "dft", "energy_above_hull_meV_per_atom": 132, "band_gap_eV": 4.21, "magnetic_order": "none"}, "notes_on_the_results": {"notes": ["The gap with spin–orbit coupling is HSE06's, less the 0.01 eV that the coupling takes from the gap in r²SCAN on this structure."]}, "run_times": {"this_property": ["HSE06 single point with band energies (78 atoms, 8 k-points, bands at 4 k-points): 25 s on 32 vCPUs (AMD EPYC).", "r²SCAN single point, 2 runs (78 atoms): 10 s (16 k-points) and 24 s (72 k-points) on 16 vCPUs (AMD EPYC).", "r²SCAN single point with band energies, 3 runs (78 atoms, 16 k-points): from 19 s (bands at 19 k-points) to 45 s (bands at 67 k-points) on 16 vCPUs (AMD EPYC), summing to 91 s.", "r²SCAN+SOC single point with band energies (78 atoms, 16 k-points, with a search for the band edges over many further k-points): 4.5 min on 16 vCPUs (AMD EPYC).", "Together these used 2.0 vCPU-hours.", "Of these, the runs added for a study of the band edges with spin–orbit coupling (methods run: r²SCAN, r²SCAN+SOC) used 1.8 vCPU-hours.", "A calculation may also rest on runs that weren't added for it."]}}